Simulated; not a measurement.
{"series": "Al(CH3CH(CH2)CH3)2(Cp)* → Al(CH3CH(CH2)CH3)(Cp)* + CH3CH(CH2)CH3* (CH3CH(CH2)CH3 is isobutyl, C4H9) (Cp is cyclopentadienyl, C5H5), on the clean faces of conductors", "what_changes": "the face", "about": "These values are gathered from the members' own records, and the series may have further members that aren't given here. A pair of members is compared in the methods that have both. The methods disagree on it if two put it in opposite orders, each by more than any stated margin, and it's otherwise too close to tell if one is within that margin. Signs are counted likewise. A percentage is null where the mean size is within the margin. Agreement between methods doesn't show that they're right.", "quantities": [{"quantity": "the reaction's energy, in eV", "methods_and_checks": ["Plane-wave PAW DFT. rev-vdW-DF2 made the structures and vibrations, from starts that learned potentials proposed, and r²SCAN+rVV10, optB88-vdW and RPBE are single points on those structures. optB88-vdW is close kin to rev-vdW-DF2, so their agreement shows little, and RPBE has no dispersion, so it binds large fragments too weakly. A star marks what is adsorbed. Each fragment is alone in its cell on a clean face, where a film that grows is crowded and rough. Energies are electronic, with no zero-point energy unless they say so. Against 9 binding energies of H, O and small molecules on Ru, Rh and Ir, derived from measurements, the mean absolute error was 0.33 eV (29% of the mean size) in rev-vdW-DF2, 0.49 (43%) in r²SCAN+rVV10, 0.33 (29%) in optB88-vdW and 0.29 (25%) in RPBE. In rev-vdW-DF2, all of them were too strong. RPBE's error is mostly that of NH₃ and two alkanes, which it binds too weakly or not at all. In rev-vdW-DF2, 7 differences between them of over 0.2 eV (0.61 on average) were 25% off, and 100% had the right sign. So rev-vdW-DF2 missed our pass mark (0.2 eV and 25%, with differences under 50% off and 85% right in sign). Trends between faces are barely tested. No measured case had a halogen, a precursor or a large ligand, or was on Mo or a compound. In all 26 whole reactions that were checked against tabulated enthalpies (of metal halides, carbonyls and RuO₄), all four methods put the way from the gaseous precursor to the film too far uphill, by a mean 1.6 to 1.9 eV a molecule (47% to 57% of the mean size). Their spread doesn't show this error, and how it's shared among the steps is unknown."], "members": [{"member": "Al₃Sc(111)", "rev-vdW-DF2": -0.16, "r²SCAN+rVV10": -0.18, "optB88-vdW": -0.08, "RPBE": -0.22}, {"member": "Al₃Ta(110)", "rev-vdW-DF2": -0.51, "r²SCAN+rVV10": -0.46, "optB88-vdW": -0.48, "RPBE": -0.79}, {"member": "Al₃Ti(110)", "rev-vdW-DF2": -0.75, "optB88-vdW": -0.63, "RPBE": -0.37}, {"member": "CoAl(110)", "note": "Al(CH3CH(CH2)CH3)2(Cp)* had the program's warning on its electronic state: unconfirmed nonmagnetic state. Al(CH3CH(CH2)CH3)2(Cp)* has a ring that lies on the slab, and holds its Al by only one carbon, so it's well on the way to splitting. Al(CH3CH(CH2)CH3)(Cp)* had the program's warning on its electronic state: unconfirmed nonmagnetic state. Al(CH3CH(CH2)CH3)(Cp)* has a ring that lies on the slab, and holds its Al by only one carbon, so it's well on the way to splitting.", "r²SCAN+rVV10": -0.42, "optB88-vdW": -0.34, "RPBE": -0.65}, {"member": "D0₂₃-ZrAl₃(110)", "rev-vdW-DF2": -0.47, "r²SCAN+rVV10": -0.5, "optB88-vdW": -0.43, "RPBE": -0.82}, {"member": "IrAl(110)", "note": "Al(CH3CH(CH2)CH3)2(Cp)* has a ring that lies on the slab, and holds its Al by only one carbon, so it's well on the way to splitting. Al(CH3CH(CH2)CH3)(Cp)* has a ring that lies on the slab, and holds its Al by only one carbon, so it's well on the way to splitting.", "rev-vdW-DF2": -0.4, "r²SCAN+rVV10": -0.38, "optB88-vdW": -0.4, "RPBE": -0.71}, {"member": "NiAl(100)", "note": "Al(CH3CH(CH2)CH3)2(Cp)* is 0.34 eV higher in rev-vdW-DF2 in the lowest pose found with no bond past the usual limit. Al(CH3CH(CH2)CH3)2(Cp)* has a ring that lies on the slab, and holds its Al by only one carbon, so it's well on the way to splitting. Al(CH3CH(CH2)CH3)(Cp)* has a ring that lies on the slab, and holds its Al by only one carbon, so it's well on the way to splitting.", "rev-vdW-DF2": -0.48, "r²SCAN+rVV10": -0.44, "optB88-vdW": -0.47, "RPBE": -0.66}, {"member": "NiAl(110)", "rev-vdW-DF2": -0.2, "r²SCAN+rVV10": -0.25, "optB88-vdW": -0.14, "RPBE": -0.36}, {"member": "Ni₂Al₃(10-11)", "note": "Al(CH3CH(CH2)CH3)2(Cp)* has a ring that lies on the slab, and holds its Al by only one carbon, so it's well on the way to splitting.", "rev-vdW-DF2": -0.32, "r²SCAN+rVV10": -0.35, "optB88-vdW": -0.3, "RPBE": -0.44}, {"member": "RhAl(110)", "note": "Al(CH3CH(CH2)CH3)2(Cp)* has a ring that lies on the slab, and holds its Al by only one carbon, so it's well on the way to splitting. Al(CH3CH(CH2)CH3)(Cp)* has a ring that lies on the slab, and holds its Al by only one carbon, so it's well on the way to splitting.", "rev-vdW-DF2": -0.27, "r²SCAN+rVV10": -0.33, "optB88-vdW": -0.16, "RPBE": -0.48}, {"member": "RuAl(100)", "note": "Al(CH3CH(CH2)CH3)2(Cp)* has a ring that lies on the slab, and holds its Al by only one carbon, so it's well on the way to splitting.", "rev-vdW-DF2": -0.03, "r²SCAN+rVV10": 0.03, "optB88-vdW": 0.01, "RPBE": -0.19}, {"member": "RuAl(110)", "note": "Al(CH3CH(CH2)CH3)2(Cp)* has a ring that lies on the slab, and holds its Al by only one carbon, so it's well on the way to splitting. Al(CH3CH(CH2)CH3)(Cp)* has a ring that lies on the slab, and holds its Al by only one carbon, so it's well on the way to splitting.", "rev-vdW-DF2": -0.18, "r²SCAN+rVV10": -0.19, "optB88-vdW": -0.08, "RPBE": -0.41}, {"member": "γ-TiAl(110)", "rev-vdW-DF2": -0.58, "r²SCAN+rVV10": -0.52, "optB88-vdW": -0.54, "RPBE": -0.81}, {"member": "η₂-CuAl(001)", "note": "Al(CH3CH(CH2)CH3)2(Cp)* has a ring that lies on the slab, and holds its Al by only one carbon, so it's well on the way to splitting.", "rev-vdW-DF2": -0.15, "r²SCAN+rVV10": -0.16, "optB88-vdW": -0.11, "RPBE": -0.64}, {"member": "θ-CuAl₂(001)", "rev-vdW-DF2": -0.27, "r²SCAN+rVV10": -0.24, "optB88-vdW": -0.26, "RPBE": -0.55}, {"member": "θ-CuAl₂(101)", "rev-vdW-DF2": -0.12, "r²SCAN+rVV10": -0.3, "optB88-vdW": -0.05, "RPBE": -0.28}]}, {"quantity": "the barrier, as the rise from the reactants to the highest of them, the top and the products, in eV", "methods_and_checks": ["Plane-wave PAW DFT. rev-vdW-DF2 made the structures and vibrations, from starts that learned potentials proposed, and r²SCAN+rVV10, optB88-vdW and RPBE are single points on those structures. optB88-vdW is close kin to rev-vdW-DF2, so their agreement shows little, and RPBE has no dispersion, so it binds large fragments too weakly. A star marks what is adsorbed. Each fragment is alone in its cell on a clean face, where a film that grows is crowded and rough. Energies are electronic, with no zero-point energy unless they say so. Against 15 barriers of small molecules on Ru, Rh, Ir and NiAl, derived from measurements (three are those of functionals that match molecular beams, one of them RPBE), the mean absolute error was 0.41 eV (46% of the mean size) in rev-vdW-DF2, 0.50 (55%) in r²SCAN+rVV10, 0.35 (39%) in optB88-vdW and 0.16 (18%) in RPBE. On average rev-vdW-DF2 put the 7 from the gas 0.56 eV (77%) too low, the 5 splittings on the surface 0.29 eV (31%) too low and the 3 recombinations 0.28 eV (22%) too high. In rev-vdW-DF2, 29 differences between them of over 0.2 eV (0.87 on average) were 58% off, and 86% had the right sign. So rev-vdW-DF2 missed our pass mark (0.2 eV and 25%, with differences under 50% off and 85% right in sign). RPBE met it. Trends between faces are barely tested. No measured case had a halogen, a precursor or a large ligand, or was on Mo or a silicide. In all 26 whole reactions that were checked against tabulated enthalpies (of metal halides, carbonyls and RuO₄), all four methods put the way from the gaseous precursor to the film too far uphill, by a mean 1.6 to 1.9 eV a molecule (47% to 57% of the mean size). Their spread doesn't show this error, and how it's shared among the steps is unknown."]}]}